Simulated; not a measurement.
{"formula": "Sr3MnTi2O9", "space_group": "P-3m1", "property": "lattice thermal conductivity", "of": {"temperature_K": 600}, "method": {"name": "the phonons' Boltzmann equation with three-phonon, four-phonon and isotope scattering but none by spins, and wave-like tunnelling between branches, on forces from r²SCAN+U", "program": "The DFT code, phono3py 4.13 and FourPhonon 1.3, with our own scripts for the force constants", "known_error": "In our test of r²SCAN near 300 K on 7 crystals with such strongly damped phonons, it was typically a factor of 1.4 from the measured value, and mostly too low. None of those was a metal or a magnet, or held hydrogen."}, "notes": ["The crystal is taken as perfectly ordered, and any mixing of its elements on one kind of site, as in a solid solution, would usually lower the conductivity, and greatly if their masses differ widely.", "The conductivity is a mean over directions, for the perfect lattice as it is at 0 K, whether or not that survives to this temperature.", "The force constants were fitted to the forces in 44 randomly displaced supercells, with Born charges found by perturbation theory with PBEsol+U, on the crystal as relaxed in that, with a U of 3.9 eV on Mn.", "The strongest bonds set the cubic forces' share, which says little of a loosely held atom.", "The carriers' medians are weighted by the heat that each mode carries, and that of the free path needn't be the product of the other two. These medians follow whichever modes still carry the heat, so more scattering can raise them.", "Branches are counted from the lowest at each wavevector.", "The phonons' mesh has 567 wavevectors, and a listed mode's share of the heat is that of all its equivalent wavevectors together. The modes nearest Γ also stand for the longer waves that the mesh misses, so their shares, and those of the lowest frequencies, depend on the mesh. The four-phonon rates are sampled at random, so the lifetime and share of a mode that is scattered mostly that way can be far off.", "Tunnelling between branches is in the conductivity, and is left out of the shares of the heat and of the medians.", "An element's sites are numbered in the order in which the structure lists them.", "The heat capacity and the diffusivity too are the vibrations' alone.", "Wavevectors q are in the reciprocal axes of the conventional cell.", "The remaining notes are on the crystal's structure and ground state.", "In our tests on oxides, the gap in r²SCAN with a U missed measured ones by 0.5 eV on average, and was about as often too wide as too narrow.", "r²SCAN+U can choose the wrong magnetic order, or give one to a crystal that really has none."], "caution": "Some of these results are doubtful; see the notes after them.", "values": {"conductivity_W_per_m_K": 4.2, "conductivity_by_axis_W_per_m_K": {"a": 4.2, "b": 4.2, "c": 4.1}, "isotopically_pure_conductivity_W_per_m_K": 4.2, "conductivity_in_100_nm_grains_W_per_m_K": 3.9, "frequency_below_which_heat_is_carried_in_100_nm_grains_cm-1": {"50%": 176, "90%": 397}, "percent_of_heat_by_the_lowest_three_branches_in_100_nm_grains": 32, "lattice_thermal_diffusivity_mm2_per_s": 1.3, "isochoric_heat_capacity_MJ_per_m3_K": 3.34, "heat_carriers": {"median_free_path_nm": 1.7, "median_speed_km_per_s": 3.9, "median_lifetime_ps": 0.45, "percent_of_heat_capacity_that_carries_half_the_heat": 6.0}, "frequency_below_which_heat_is_carried_cm-1": {"50%": 159, "90%": 391}, "percent_of_heat_by_frequency_cm-1": {"0 to 50": 13, "50 to 100": 23, "100 to 150": 12, "150 to 200": 14, "200 to 250": 8, "250 to 300": 5, "300 to 350": 7, "350 to 400": 9, "400 to 450": 7, "over 450": 2}, "percent_of_heat_by_branch": {"1": 11, "2": 13, "3": 14, "4": 2, "5": 1, "6": 1, "7 to 45": 58}, "modes_that_carry_the_most_heat": [{"branch": 3, "at": "q = (1/9, 0, 0)", "equivalent_wavevectors": 6, "frequency_cm-1": 62, "speed_km_per_s": 7.5, "lifetime_ps": 7.2, "percent_of_heat": 6.5}, {"branch": 2, "at": "q = (1/9, 0, 0)", "equivalent_wavevectors": 6, "frequency_cm-1": 36, "speed_km_per_s": 4.4, "lifetime_ps": 9.4, "percent_of_heat": 3.0}, {"branch": 1, "at": "q = (1/9, 0, 0)", "equivalent_wavevectors": 6, "frequency_cm-1": 36, "speed_km_per_s": 4.3, "lifetime_ps": 7.9, "percent_of_heat": 2.4}, {"branch": 1, "at": "q = (0, 1/9, 1/7)", "equivalent_wavevectors": 6, "frequency_cm-1": 49, "speed_km_per_s": 4.2, "lifetime_ps": 7.7, "percent_of_heat": 1.9}, {"branch": 2, "at": "q = (0, 1/9, 1/7)", "equivalent_wavevectors": 6, "frequency_cm-1": 49, "speed_km_per_s": 4.2, "lifetime_ps": 7.5, "percent_of_heat": 1.8}, {"branch": 2, "at": "q = (1/9, 0, 1/7)", "equivalent_wavevectors": 6, "frequency_cm-1": 49, "speed_km_per_s": 4.2, "lifetime_ps": 6.7, "percent_of_heat": 1.7}, {"branch": 3, "at": "q = (0, 1/9, 1/7)", "equivalent_wavevectors": 6, "frequency_cm-1": 80, "speed_km_per_s": 6.7, "lifetime_ps": 2.5, "percent_of_heat": 1.6}, {"branch": 3, "at": "q = (0, 0, 1/7)", "equivalent_wavevectors": 2, "frequency_cm-1": 56, "speed_km_per_s": 7.6, "lifetime_ps": 4.7, "percent_of_heat": 1.5}], "heat_capacity_weighted_anharmonic_linewidth_percent_of_frequency": 6.6, "cubic_forces_at_classical_thermal_displacements_percent_of_harmonic": 18, "four_phonon_percent_of_heat_carrying_phonons_scattering": 23, "tunnelling_percent_of_conductivity": 32}, "structure": {"cell": {"a": 5.473, "c": 6.705}, "sites": [["Sr", "1a", 0, 0, 0], ["Sr", "2d", "1/3", "2/3", 0.3359], ["Mn", "1b", 0, 0, 0.5], ["Ti", "2d", "1/3", "2/3", 0.8301], ["O", "3e", 0.5, 0, 0], ["O", "6i", 0.1639, 0.8361, 0.6634]], "relaxed_in": "r²SCAN+U (U = 1.7 eV on Mn and 1.4 eV on Ti)", "starting_structure": "a calculated one from the Alexandria database"}, "ground_state": {"method": "r²SCAN+U", "program": "dft", "energy_above_hull_meV_per_atom": 0, "magnetic_order": "antiferromagnetic"}, "notes_on_the_results": {"notes": ["The forces are those of the antiferromagnetic state that was calculated, at 0 K. Its spins then have less symmetry than the crystal, so the fit averages the force constants over their domains, and misses the harmonic forces by 1.4%. Heat that the spins carry is left out, and so is their scattering of phonons. That scattering would lower the lattice's part, above all where the spins are disordered. In our test at 300 K, MnF₂, MnO and MnTe, and NiO and Fe₂O₃ with a U, came out at 0.7 to 1.4 times their measured conductivities, but Cr₂O₃ at 3.4 times.", "The conductivity would be 25% higher without four-phonon scattering, and 1% lower in the relaxation-time approximation.", "Our own correction for the longest sound waves, which phono3py's mesh samples poorly, gives 6% of the conductivity.", "The grains' walls are taken to scatter every phonon. The conductivity in grains includes 1.3 W/(m K) of tunnelling, which was calculated again with the walls' scattering added to the modes' widths.", "Tunnelling isn't calculated again for the mean values without four-phonon scattering and with one isotope of each element, but is held at 1.3 W/(m K).", "By the fitted force constants, the lowest optical mode at Γ is 120 cm⁻¹, moving the atoms mostly along c, with 90% of its kinetic energy on Sr (57% on Sr1 and 33% on Sr2); and the lowest mode of the waves that double the cell, at A, is 54 cm⁻¹, with 100% of its kinetic energy on O (66% on O2 and 33% on O1). A mode can be low because its atoms are heavy, so these shares needn't show which atom is held most loosely.", "At 600 K its phonons are strongly damped. Heat then also shifts their frequencies, which is left out, and can change the value by a third or more.", "A separate calculation of its harmonic spectrum, by frozen waves, found no imaginary mode at its own wavevectors.", "The remaining notes are on the crystal's structure and ground state.", "A non-collinear magnetic order, of which none was calculated, is likely to be lower."]}, "run_times": {"this_property": ["Drawing of randomly displaced supercells: 2 s on 4 vCPUs (AMD EPYC).", "r²SCAN+U single point, 48 runs (spin-polarised): from 12 s (90 atoms, 4 k-points) to 2.1 min (150 atoms, 6 k-points) on 16 vCPUs (AMD EPYC), summing to 34 min.", "PBEsol+U single point (30 atoms, 32 k-points, spin-polarised): 21 s on 4 vCPUs (AMD EPYC).", "PBEsol+U single point (30 atoms, 120 k-points, spin-polarised): 22 s on 16 vCPUs (AMD EPYC).", "PBEsol+U relaxation (30 atoms, 32 k-points, spin-polarised, 6 steps): 15 s on 16 vCPUs (AMD EPYC).", "PBEsol+U single point with band energies, 2 runs (30 atoms, 120 k-points, spin-polarised): 26 s (bands at 38 k-points) and 41 s (bands at 75 k-points) on 16 vCPUs (AMD EPYC).", "PBEsol+U DFPT permittivity and Born charges with their ground state (30 atoms, 48 k-points, further k-points of its own for the field's response, spin-polarised): 2.0 min on 16 vCPUs (AMD EPYC).", "phono3py and FourPhonon, phonon Boltzmann transport with three-phonon scattering and randomly sampled four-phonon processes, after a fit of force constants to given forces (15 atoms, 567 three-phonon q-points): 6.4 min on 16 vCPUs (Intel Xeon).", "Together these used 12 vCPU-hours."]}}